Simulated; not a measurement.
{"formula": "Ti3NbC4", "space_group": "Cmmm", "property": "Raman spectrum", "method": {"name": "harmonic modes at Γ, from force constants by perturbation theory in r²SCAN", "program": "The DFT code, with our own scripts for the modes and their symmetries", "known_error": "In our tests on 8 metals, half of 23 measured Raman lines were met within 2.1%, but three were 13 to 15% off."}, "notes": ["Only a few kinds of bond are examined in naming a mode's motion, so it may also stretch others.", "The lines' areas aren't calculated.", "The k-points can move a metal's low modes far: in our tests a denser mesh raised one by half in one metal, and made a large imaginary one real in another."], "caution": "Some of these results are doubtful; see the notes after them.", "values": {"lines_allowed_by_symmetry": 6, "strongest_line_cm-1": null, "strongest_line_percent_of_area": null, "strongest_line_efficiency_1e-9_per_cm_per_sr": null, "total_efficiency_1e-9_per_cm_per_sr": null, "lines": [{"frequency_cm-1": 559, "symmetry": "B1g", "kinetic_energy_and_motion": "C 100%; stretches Ti–C"}, {"frequency_cm-1": 560, "symmetry": "B3g", "kinetic_energy_and_motion": "C 100%; stretches Ti–C"}, {"frequency_cm-1": 614, "symmetry": "B2g", "kinetic_energy_and_motion": "C 100%; stretches Nb–C and Ti–C"}, {"frequency_cm-1": 615, "symmetry": "Ag", "kinetic_energy_and_motion": "C 100%; stretches Nb–C and Ti–C"}, {"frequency_cm-1": 711, "symmetry": "B1g", "kinetic_energy_and_motion": "C 100%; stretches Ti–C"}, {"frequency_cm-1": 759, "symmetry": "Ag", "kinetic_energy_and_motion": "C 100%; stretches Nb–C and Ti–C"}], "optical_modes_by_where_symmetry_allows_them": {"Raman": "2Ag + 2B1g + B2g + B3g", "infrared": "4B1u + 5B2u + 5B3u", "neither Raman nor infrared": "Au"}}, "structure": {"cell": {"a": 6.179, "b": 8.729, "c": 3.093}, "sites": [["Ti", "2a", 0, 0, 0], ["Ti", "4f", 0.25, 0.25, 0.5], ["Nb", "2b", 0.5, 0, 0], ["C", "4h", 0.2463, 0, 0.5], ["C", "4i", 0, 0.2484, 0]], "relaxed_in": "r²SCAN", "starting_structure": "a calculated one from the Alexandria database"}, "ground_state": {"method": "r²SCAN", "program": "dft", "energy_above_hull_meV_per_atom": 1, "magnetic_order": "none"}, "notes_on_the_results": {"notes": ["In r²SCAN the crystal has no gap, so any laser would be in resonance.", "A separate calculation of its harmonic spectrum, by frozen waves, found no imaginary mode at its own wavevectors."]}, "run_times": {"this_property": ["r²SCAN DFPT Γ-point phonons with their ground state (8 atoms, 1,024 k-points): 3.4 min on 16 vCPUs (AMD EPYC)."]}}